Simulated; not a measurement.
{"material": "amorphous Ge₂₁Te₅₁Se₂₈", "nominal_atomic_percent": {"Ge": 21.0, "Se": 28.0, "Te": 51.0}, "how_its_cells_were_made": "A learned potential (a NEP) cooled 6 melts of about 100 atoms (starting temperature 1200 K) at 0.7 K/ps, under 0.3 GPa, and another, PET-MAD, annealed them. VASP, in r²SCAN+rVV10 without spin, then relaxed each glass's atoms and volume at 0 K. The melts were cooled under a load, which was chosen to bring six trial glasses near their measured densities. So fast a quench leaves more disorder than a real glass has, and the composition may really crystallise or unmix.", "cells": 6, "density": {"method": "The volume that VASP's r²SCAN+rVV10 gave after the learned potential's quench.", "known_error": "It was about 4% under the measured density in 32 chalcogenide glasses and films.", "g_per_cm3": 5.01}, "thermal_conductivity": {"method": "Calculated by the harmonic theory of Allen and Feldman, in r²SCAN+rVV10 without spin, by our plane-wave PAW DFT code. That relaxed each cell's atoms again at its volume, to 0.003 eV/Å, and found its force constants by perturbation theory, at 300 eV and Γ. They were interpolated to 4×4×4 wavevectors, with the long-ranged forces of the Born charges. Those forces are left out in cell 6, and the levels there are smeared by 0.05 eV. A mode's diffusivity sums its couplings to the others by the heat flux, and we gave that sum's delta function a Gaussian's standard deviation of 0.3 to 0.31 meV, which is four spacings of the lower half of the modes. The modes have Bose–Einstein statistics, and the structure is frozen at every temperature. Anharmonicity, the long free paths of sound waves, any electrons' heat and a film's interfaces are left out.", "known_error": "It usually reads low, and it failed its check on changes. For about 35 chalcogenide glasses and films at room temperature, it gave a median of about 0.75 of the measured value, and 0.6 to 1.15 for eight in ten. Most bulk selenides read about 0.7, as did Ge₂Sb₂Te₅, the best-measured film, while one laboratory's films and two Te-rich glasses mostly read high. It followed the changes among bulk Ge–Ga–Se glasses, but among like tellurides it did worse than assuming none. Other temperatures are unchecked, and many such glasses soften or crystallise below 600 K.", "numerical_tests": "In tests on about ten chalcogenide cells, another k-point moved the value at 300 K by up to 4%, and the recommended 500 eV by about 1% at most. Leaving out the Born charges' forces lowered it by 2 to 6%. VASP's force constants, with our own sum, gave 7% more in one cell. Twice the atoms moved GeSe₂'s by −1 ± 3%.", "cautions": ["Some of these results are doubtful; see the notes after them."], "at_300_k_w_per_m_k": 0.124, "its_standard_error_over_the_cells": 0.002, "by_cell_at_300_k_w_per_m_k": {"1": 0.118, "2": 0.127, "3": 0.127, "4": 0.124, "5": 0.131, "6": 0.118}, "thermal_diffusivity_at_300_k_mm2_per_s": 0.106, "by_temperature_w_per_m_k": {"100 K": 0.117, "150 K": 0.121, "200 K": 0.123, "250 K": 0.124, "300 K": 0.124, "400 K": 0.125, "500 K": 0.125, "600 K": 0.125}, "notes_on_the_results": {"cautions": ["In cell 2, some interpolated modes away from Γ are imaginary, and are left out.", "In cell 2, halving or doubling the Gaussian changes the value at 300 K by 12%.", "In cell 2, halving or doubling the Gaussian changes the value at 100 K by 13%.", "Cell 6: Its response to a field was very uneven, or off by over 10% by the program's estimate, so it was run again without the field."]}}, "minimum_thermal_conductivity": {"method": "Cahill and Pohl's formula, for comparison, with the speeds of sound from Voigt's averages of VASP's r²SCAN+rVV10 elastic constants. For those a learned potential proposed how the ions follow a strain.", "known_error": "It reads high. For about 35 chalcogenides, the value at 300 K was a median 1.3 times the measured one, and 1.1 to 2.1 for eight in ten. Such cells' Young's moduli average about 14% under the measured ones, so the speeds are probably a little low.", "longitudinal_and_transverse_speeds_km_per_s": [2.13, 1.16], "at_300_k_w_per_m_k": 0.23, "at_high_temperature_w_per_m_k": 0.24}, "thermodynamics": {"method": "Our harmonic sums over the same r²SCAN+rVV10 modes of our DFT code, at constant volume.", "known_error": "They weren't checked against measurements. They leave out anharmonicity, expansion, the glass transition and the configurational entropy.", "heat_capacity_j_per_g_k": {"100 K": 0.185, "150 K": 0.211, "200 K": 0.224, "250 K": 0.23, "300 K": 0.234, "400 K": 0.238, "500 K": 0.24, "600 K": 0.241}, "vibrational_entropy_at_300_k_j_per_k_and_mole_of_atoms": 45.8, "zero_point_energy_mev_per_atom": 22.4}, "vibrations": {"method": "Our sums over the same harmonic r²SCAN+rVV10 modes and Allen–Feldman diffusivities of our DFT code, with the cells pooled. A participation ratio is 1 where all atoms share a mode's energy equally.", "known_error": "They weren't checked against measurements. In four cells of various glasses, VASP's wavenumbers agreed within about 5 cm⁻¹ (root mean square). So small a cell describes the lowest band poorly, and overstates a localised mode's participation ratio.", "columns": ["per cent of the modes", "their mean diffusivity in mm²/s", "per cent of the conductivity at 300 K", "their mean participation ratio at Γ", "per cent of the infrared intensity at Γ, by the Born charges of cells 1, 2, 3, 4 and 5"], "by_wavenumber_per_cm": {"0 to 20": [3.6, 0.439, 15.6, 0.37, 0.6], "20 to 40": [11.2, 0.248, 27.2, 0.43, 2.8], "40 to 60": [13.9, 0.179, 24.2, 0.44, 4.4], "60 to 80": [13.8, 0.126, 17.0, 0.43, 6.1], "80 to 100": [10.9, 0.081, 8.6, 0.35, 7.1], "100 to 120": [5.8, 0.039, 2.2, 0.21, 5.0], "120 to 140": [4.4, 0.02, 0.8, 0.12, 5.2], "140 to 160": [5.1, 0.02, 1.0, 0.12, 5.4], "160 to 180": [6.7, 0.016, 1.0, 0.11, 5.3], "180 to 200": [3.8, 0.009, 0.3, 0.06, 5.2], "200 to 220": [4.1, 0.007, 0.3, 0.06, 7.2], "220 to 240": [4.4, 0.01, 0.4, 0.07, 9.8], "240 to 260": [4.4, 0.019, 0.7, 0.1, 16.4], "260 to 280": [3.8, 0.012, 0.4, 0.08, 10.6], "280 to 300": [2.9, 0.009, 0.2, 0.07, 6.4], "300 to 320": [1.2, 0.006, 0.1, 0.06, 2.7]}}, "dielectric_response": {"method": "Perturbation theory in r²SCAN+rVV10 by our DFT code, on one shifted k-point, with the ions' part from the harmonic modes at Γ. One soft mode can dominate that part in a cell, so these are medians over cells 1, 2, 3, 4 and 5.", "known_error": "These weren't checked against measurements, and defect levels in a quenched cell's gap can inflate them. In 99 chalcogenide cells the electronic constant was a median 6% above that of a method in VASP, and the static one 9%. In cells 1, 2, 3, 4 and 5, the program warned that the k-points may be too few for this response.", "electronic_dielectric_constant": 11.8, "static_dielectric_constant": 21.6, "mean_born_charges_e": {"Ge": 2.38, "Se": -1.59, "Te": -0.1}}, "run_times": ["r²SCAN+rVV10 relaxation, perturbation theory with a field and Allen–Feldman sums in our DFT code, 6 runs (100 atoms): 2,772 to 3,620 s each on 16 vCPUs (AMD EPYC).", "r²SCAN+rVV10 relaxation, perturbation theory and Allen–Feldman sums in our DFT code (100 atoms): 3,602 s on 16 vCPUs (Intel Xeon)."]}